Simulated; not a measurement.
{"title": "COF₂ breaking its C–F bond, on bare Si(100), with buckled dimers (p(2×2))", "sort": "an etchant's dissociation", "process": "chemical etching, by neutral molecules or atoms in a vacuum, with no ions, light or solvent", "equation": "the surface + COF₂(g) → COF (on 2 Si) + F (on 1 Si)", "notation": "A star marks an atom that is bound to the rest of the solid, a dot a dangling bond, and (g) one molecule or atom in the gas.", "surface": "bare Si(100), with buckled dimers (p(2×2)).", "molecules": ["COF₂, carbonyl fluoride"], "series": [{"series": "A molecule breaks one of its bonds on a bare surface (the surface: bare Si(100), with buckled dimers (p(2×2)))", "what_changes": "the etchant", "here": "COF₂"}, {"series": "A molecule breaks one of its bonds on a bare surface (the etchant: COF₂)", "what_changes": "the surface and its site", "here": "bare Si(100), with buckled dimers (p(2×2))"}], "method": {"slab": "The slab was cut from the bulk crystal, with 7 atomic layers and an H-capped back. The lowest 2 layers and their H are held. For this record DFT relaxed all but the 32 held atoms of the slab's 72 (Si₅₆H₁₆), in a periodic cell of 10.87 by 10.87 Å at 90° (1.18 nm²) that is 25 Å high.", "dft": "Plane-wave PAW DFT, with a cutoff of 570 eV (around which the plane waves fade out), a 2×2 mesh of k-points shifted from Γ by 0.5 and 0.5 of a step, Gaussian smearing of 0.01 eV and a dipole correction. Each gas is one molecule in a box, at the same cutoff. Structures were converged on r²SCAN+rVV10's own forces, to 0.03 eV/Å unless a doubt says otherwise, by our optimiser, in which a learned potential only chooses the next point. Each energy is then a single point with a search for lower electronic states, magnetic ones included. The values in HSE06-D3(BJ), rev-vdW-DF2 and RPBE are such single points on r²SCAN+rVV10's structures, and not those methods' own minima or saddles. RPBE has no dispersion term, so can put a state that dispersion binds, as it does a large adsorbed molecule, far too high.", "search": "Paths were searched with the potential PET-MAD (PET-MAD-S 1.6, learned from r²SCAN without spin), with D3(BJ) added. From 8 choices of reacting atoms it relaxed 132 poses with the bonds half made, tried to climb from 18 of them to saddles, and drove the bonds from 10 other starts, and found 7 paths, repeats included. The choices were of these sorts: with only F drawn to Si; with F drawn to Si and C to Si. 3 of the lowest paths were then tried in DFT. The record gives one that runs downhill from the gas if there is one, and otherwise the lowest, preferring those without side reactions. Each saddle has a negative curvature in DFT, and was followed down on both sides. A lower path, or another reaction altogether, may exist. Any barrier between the gas and the path's start wasn't searched for in DFT. Beside those counts, a second search from 40 new starts, with another learned potential, offered DFT no further path. The lowest product was sought from poses of the whole gas, and then by 437 relaxations in another learned potential, with the fragments set down at random sites or as in like cases' products. DFT relaxed 4 of the forms that those searches gave. The times that are listed leave out those searches' runs on the potentials.", "zero_point_terms": "They are harmonic, from the vibrations of 12 atoms at and around the reacting bonds, with all the others held.", "warnings": "The optimiser's points go through the program's interface for dynamics, which can warn of a trajectory's energy whenever the search jumps to an unrelated structure. A real change of electronic state at a given structure shows against its single point, and is then listed as a doubt."}, "known_errors": ["This sort of step hasn't been checked against measurements. Where 17 saddles from the same search were set against experiments, mostly for small molecules on silicon and metals, r²SCAN+rVV10's energy from the gas was off by 0.38 eV on average (70% of their mean size), and too low in 16.", "In a random 44 steps with a whole barrier, a harder search from another seed moved that by a mean 0.04 eV (3%), and lowered no highest saddle by over 0.05 eV, but in two it found only a barrier 0.3 or 0.5 eV (5 or 48%) higher. Of eight with a partial or stray path, it lowered one by 1.05 eV (75% of those barriers' mean). Of 11 with no barrier, it gave a saddle in one. ", "Energies are electronic ones, extrapolated to no smearing, with no zero-point, thermal or entropy terms and no spin–orbit coupling. They hold for this slab and coverage, and the slab's size wasn't varied for this case.", "The usual search tries only some starts, at nearby pairs of sites, so for a dissociation it can miss a much easier route, such as an attack from another side or by a farther atom."], "doubts": ["The p(2×2) buckling stands in for the real face's closely related c(4×2).", "Some of these results are doubtful; see the notes after them."], "reacting_bonds": {"mechanism_searched": "One C–F bond parts. The halves were drawn towards open atoms of the surface, but are free to end anywhere, or to part further.", "site_and_mechanism": "with F drawn to Si and C to Si", "bonds_to_break": ["F75–C73"], "pairs_that_the_search_drew_together": ["Si50–F75", "Si53–C73"]}, "outcome": "One saddle was found on the path. The lowest product found with no other bond of the gas parted is COF (on 1 Si) + F (on 1 Si).", "values": [{"quantity": "barrier, for a later part of the step", "definition": "The energy of the saddle less that of the path's start.", "eV": {"r²SCAN+rVV10": 0.43, "HSE06-D3(BJ)": 0.54, "rev-vdW-DF2": 0.36, "RPBE": 0.42}, "agreement": "The slab's 3 methods with dispersion span 0.18 eV, or 42% of r²SCAN+rVV10's value.", "zero_point_term_to_add_eV": {"r²SCAN+rVV10": -0.02}}, {"quantity": "saddle's energy from the gas, for a later part of the step", "definition": "The energy of the saddle less that of the reactants apart. It's negative where the saddle lies below the gas's level.", "eV": {"r²SCAN+rVV10": -1.18, "HSE06-D3(BJ)": -0.84, "rev-vdW-DF2": -1.09, "RPBE": -0.35}, "agreement": "The slab's 3 methods with dispersion agree on the sign, and span 0.34 eV, or 29% of r²SCAN+rVV10's value. RPBE, without dispersion, has the same sign as r²SCAN+rVV10.", "zero_point_term_to_add_eV": {"r²SCAN+rVV10": 0.01}}, {"quantity": "reverse barrier, for a part of the step", "definition": "The energy of the saddle less that of the path's end.", "eV": {"r²SCAN+rVV10": 1.94, "HSE06-D3(BJ)": 2.0, "rev-vdW-DF2": 1.81, "RPBE": 1.98}, "agreement": "The slab's 3 methods with dispersion span 0.19 eV, or 10% of r²SCAN+rVV10's value.", "zero_point_term_to_add_eV": {"r²SCAN+rVV10": -0.01}}, {"quantity": "adsorption energy, as an adduct"}, {"quantity": "reaction energy", "definition": "The energy of the path's end less that of the reactants apart. It's negative where the step releases energy. The product is the minimum in which this path ends, and may not be the lowest.", "eV": {"r²SCAN+rVV10": -3.12, "HSE06-D3(BJ)": -2.85, "rev-vdW-DF2": -2.9, "RPBE": -2.33}, "agreement": "The slab's 3 methods with dispersion agree on the sign, and span 0.27 eV, or 9% of r²SCAN+rVV10's value. RPBE, without dispersion, has the same sign as r²SCAN+rVV10.", "zero_point_term_to_add_eV": {"r²SCAN+rVV10": 0.02}}, {"quantity": "reaction energy to the lowest product found", "definition": "The energy of the same bond's splitting, to the lowest product of a separate search over sites and conformers, which a learned potential proposed and DFT relaxed. No path to that product was calculated. This case's series take this value. In it C73 is bonded to O74, F76 and Si53; F75 is bonded to Si50.", "eV": {"r²SCAN+rVV10": -3.46, "HSE06-D3(BJ)": -3.27, "rev-vdW-DF2": -3.25, "RPBE": -2.82}, "agreement": "The slab's 3 methods with dispersion agree on the sign, and span 0.21 eV, or 6% of r²SCAN+rVV10's value. RPBE, without dispersion, has the same sign as r²SCAN+rVV10."}], "notes": ["HSE06-D3(BJ)'s values are less sure, since the program warned of the surface before the step, the path's start, the saddle and the path's end (dispersion reference change)."], "states": {"about": "All of these are r²SCAN+rVV10's, unless a key names another method. An atom's number is its place in the cell, and a bonded neighbour is any atom within about 1.3 times the sum of the covalent radii, which at a saddle can be a mere contact. Energies count from the surface before the step, with any arriving gas far away. An imaginary wavenumber is from DFT's curvature along a direction that the optimiser's model gave, so its size is a lower limit. Stiff vibrations are the harmonic ones above 1300 cm⁻¹, of the atoms around the reacting bonds alone. Bader's charges are left out where their basins were doubtful, and on a slab with covalent bonds between like atoms, where their signs can mislead. Löwdin's are on another scale, and are too positive by the electrons that their orbitals miss, as their mean shows. A slab's gap and edges are those of the whole thin slab at its k-points, surface states and underside included, so they aren't the material's own. Those points omit Γ, so they can overstate even the slab's gap, and serve only to compare states. Where a molecule has no bound empty level, its LUMO is a state of its box. The dipole is the whole cell's, and is positive where its positive end is on top.", "in_order": [{"state": "the surface before the step", "is": "a minimum", "bonded_neighbours_Å": {"Si50": "Si53 2.34, Si42 2.38, Si41 2.38", "Si53": "Si45 2.33, Si44 2.33, Si50 2.34"}, "loewdin_charges_e": {"Si50": -0.12, "Si53": 0.24, "mean of all atoms": 0.04}, "gap_eV": {"r²SCAN+rVV10": 0.45, "HSE06-D3(BJ)": 0.81}, "band_edges_from_the_vacuum_eV": {"r²SCAN+rVV10": {"highest_filled": -5.35, "lowest_empty": -4.9}, "HSE06-D3(BJ)": {"highest_filled": -5.51, "lowest_empty": -4.7}}, "dipole_e_Å": -0.23}, {"state": "the arriving gas", "is": "a molecule of COF₂", "lengths_Å": {"F75–C73": 1.32}, "stiff_vibrations_per_cm": [1957], "bonded_neighbours_Å": {"C73": "O74 1.17, F76 1.32, F75 1.32", "F75": "C73 1.32"}, "loewdin_charges_e": {"C73": 1.0, "F75": -0.2, "mean of all atoms": 0.07}, "homo_lumo_gap_eV": {"r²SCAN+rVV10": 7.52, "HSE06-D3(BJ)": 9.08}}, {"state": "the path's start", "is": "a minimum", "energy_eV": -1.61, "lengths_Å": {"F75–C73": 1.36, "Si50–F75": 4.62, "Si53–C73": 2.76}, "bonded_neighbours_Å": {"Si50": "Si41 2.37, Si42 2.37, Si53 2.43", "Si53": "O74 1.72, Si44 2.33, Si50 2.43, Si45 2.45", "C73": "F75 1.36, F76 1.38, O74 1.36, Si52 2.01", "F75": "C73 1.36"}, "loewdin_charges_e": {"Si50": -0.14, "Si53": 0.57, "C73": 0.63, "F75": -0.25, "mean of all atoms": 0.04}, "gap_eV": {"r²SCAN+rVV10": 0.35, "HSE06-D3(BJ)": 0.66}, "dipole_e_Å": -0.43, "other_bonds_since_the_reactants": "Si52–C73 and Si53–O74 formed"}, {"state": "the saddle", "is": "a saddle", "energy_eV": -1.18, "lengths_Å": {"F75–C73": 1.62, "Si50–F75": 3.26, "Si53–C73": 2.74}, "imaginary_wavenumber_per_cm": 305, "bonded_neighbours_Å": {"Si50": "Si41 2.37, Si42 2.37, Si53 2.40", "Si53": "O74 1.79, Si44 2.35, Si50 2.40, Si45 2.48", "C73": "O74 1.31, F76 1.33, F75 1.62, Si52 1.99", "F75": "C73 1.62, Si49 2.28"}, "loewdin_charges_e": {"Si50": -0.14, "Si53": 0.52, "C73": 0.58, "F75": -0.36, "mean of all atoms": 0.04}, "gap_eV": {"r²SCAN+rVV10": 0.53, "HSE06-D3(BJ)": 0.87}, "dipole_e_Å": -0.35, "other_bonds_since_the_reactants": "Si49–F75, Si52–C73 and Si53–O74 formed"}, {"state": "the path's end", "is": "a minimum", "energy_eV": -3.12, "lengths_Å": {"F75–C73": 3.57, "Si50–F75": 3.84, "Si53–C73": 2.87}, "stiff_vibrations_per_cm": [1483], "bonded_neighbours_Å": {"Si50": "Si42 2.38, Si41 2.39, Si53 2.40", "Si53": "O74 2.01, Si44 2.33, Si50 2.40, Si45 2.42", "C73": "O74 1.24, F76 1.32, Si52 1.96", "F75": "Si49 1.61"}, "loewdin_charges_e": {"Si50": -0.17, "Si53": 0.41, "C73": 0.5, "F75": -0.47, "mean of all atoms": 0.04}, "gap_eV": {"r²SCAN+rVV10": 0.64, "HSE06-D3(BJ)": 1.0}, "dipole_e_Å": -0.23, "other_bonds_since_the_reactants": "Si49–F75, Si52–C73 and Si53–O74 formed"}]}, "structures": {"about": "Positions in Å of the reacting groups and the atoms that hold them, with the vacuum along +z. The minima and saddles are r²SCAN+rVV10's. The slab is periodic in its plane, so two bonded atoms may be printed a cell apart.", "the path's start": "Si41 4.21 6.87 13.71; Si42 6.78 9.33 13.79; Si44 6.73 4.20 13.37; Si45 9.38 6.80 13.94; Si49 3.35 4.89 14.50; Si50 5.83 7.70 15.23; Si52 5.15 3.37 14.84; Si53 7.35 5.83 14.91; C73 6.37 3.72 16.40; O74 7.12 4.86 16.30; F75 5.74 3.74 17.60; F76 7.23 2.64 16.44", "the saddle": "Si41 4.23 6.85 13.66; Si42 6.75 9.33 13.77; Si44 6.75 4.20 13.38; Si45 9.34 6.81 13.97; Si49 3.37 4.90 14.59; Si50 5.73 7.77 15.24; Si52 5.08 3.32 14.71; Si53 7.22 5.92 14.91; C73 5.74 4.16 16.40; O74 6.79 4.94 16.35; F75 4.44 5.10 16.59; F76 5.72 3.47 17.53", "the path's end": "Si41 4.22 6.80 13.70; Si42 6.76 9.31 13.81; Si44 6.70 4.22 13.36; Si45 9.42 6.84 13.91; Si49 3.22 5.03 14.87; Si50 5.77 7.70 15.27; Si52 5.05 3.42 14.78; Si53 7.34 5.96 14.77; C73 6.16 3.86 16.33; O74 7.00 4.77 16.35; F75 2.93 5.38 16.41; F76 6.04 3.20 17.47"}, "notes_on_the_results": {"doubts": ["The program warned of the lowest product in HSE06-D3(BJ) (dispersion reference change).", "The path starts from an adduct, with Si52–C73 formed already. No saddle was located for that, and any adsorption energy may be an adduct's."]}, "run_times": ["search for the step's paths with the learned potential PET-MAD and D3(BJ) (76 atoms): 2,092 s on 16 vCPUs (AMD EPYC).", "starts for a second search with the learned potential PET-MAD and D3(BJ) (76 atoms): 127 s on 8 vCPUs (Intel Xeon).", "searches for saddles and their ends with a learned potential, and not DFT (76 atoms): 161 s on one shared H100.", "r²SCAN+rVV10 relaxation, with the learned potential PET-MAD choosing the steps, 6 runs (72 to 76 atoms): 33 to 212 s each on 16 vCPUs (AMD EPYC, AMD EPYC 9755).", "r²SCAN+rVV10 single point, with a search for lower electronic states, 9 runs (72 to 76 atoms): 64 to 169 s each on 16 vCPUs (AMD EPYC, AMD EPYC 9755, Intel Xeon 6975P-C).", "r²SCAN+rVV10 relaxation of a molecule in the DFT code, with the learned potential PET-MAD choosing the steps (4 atoms): 18 s on 8 vCPUs (AMD EPYC).", "r²SCAN+rVV10 single point of a molecule in the DFT code, with a search for lower electronic states (4 atoms): 19 s on 8 vCPUs (AMD EPYC).", "r²SCAN+rVV10 search for saddles and their ends in the DFT code, with the learned potential PET-MAD choosing the steps (76 atoms): 540 s on 16 vCPUs (AMD EPYC).", "rev-vdW-DF2 single point, with a search for lower electronic states, 2 runs (72 to 76 atoms): 60 to 104 s each on 16 vCPUs (AMD EPYC, Intel Xeon 6975P-C).", "RPBE single point, with a search for lower electronic states, 2 runs (72 to 76 atoms): 53 to 89 s each on 16 vCPUs (AMD EPYC, AMD EPYC 9755).", "HSE06-D3(BJ) single point, with a search for lower electronic states (76 atoms): 18 s on one H100.", "rev-vdW-DF2 single point of a molecule in the DFT code, with a search for lower electronic states (4 atoms): 10 s on 8 vCPUs (AMD EPYC).", "RPBE single point of a molecule in the DFT code, with a search for lower electronic states (4 atoms): 6 s on 8 vCPUs (AMD EPYC).", "HSE06-D3(BJ) single point of a molecule in the DFT code, with a search for lower electronic states (4 atoms): 17 s on 8 vCPUs (AMD EPYC).", "HSE06-D3(BJ) single point, with a search for lower electronic states (72 atoms): 15 s on one H200.", "rev-vdW-DF2 single points on 3 structures in the DFT code, with a search for lower electronic states (76 atoms): 190 s on 16 vCPUs (AMD EPYC).", "RPBE single points on 3 structures in the DFT code, with a search for lower electronic states (76 atoms): 169 s on 16 vCPUs (AMD EPYC).", "HSE06-D3(BJ) single points on 3 structures in the DFT code, with a search for lower electronic states (76 atoms): 48 s on one H200.", "r²SCAN+rVV10 force constants by finite differences in the DFT code, 4 runs (72 to 76 atoms): 613 to 1,314 s each on 16 vCPUs (AMD EPYC 9755, Intel Xeon Platinum 8488C).", "r²SCAN+rVV10 force constants by finite differences in the DFT code (4 atoms): 56 s on 8 vCPUs (AMD EPYC)."]}